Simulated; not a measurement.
{"material": "I4/mmm In(110) on P4₂/mnm MgH₂(100)", "family": "metals on semiconductors and insulators", "design": {"substrate": "MgH2", "film": "In", "fit": 1}, "method": "One abrupt interface between two stoichiometric slabs in vacuum, at 0 K, with the film strained to the substrate. Indices are on the axes of each space group's standard setting. Each crystal was relaxed beforehand in r²SCAN+rVV10 in VASP. The learned potential PET-MAD ranked its faces and endings, and with D3 chose the arrangement, and but for magnetic metals and some other magnets set the film's thinning and inner displacements and each slab's far face, which DFT holds as they are. r²SCAN+rVV10 in our DFT code (PAW, 480 eV, dipole correction) relaxed up to 6 Å on each side of the interface, and the same atoms of each slab alone, for up to three pairs of endings. The values are those of the pair with the highest work of separation less the cost of its two cuts, which is the potential's less what the bare slabs gain in DFT. Band edges are those of the unstrained bulk crystals in HSE06, plus any spin–orbit shift from r²SCAN in VASP, lined up by the atoms' potentials in each slab's middle, and followed to the interface along any field there.", "check_against_measurements": {"summary": "The barriers were compared with published measurements on 249 pairs, whatever face was measured and with a pair's two barriers related by its measured gap, and were 0.45 eV off for electrons and 0.53 for holes (root mean square), with the largest misses on wide gaps. Their differences between two substrates under one metal beat predicting none, though for electrons only narrowly without the gaps of over 5 eV, but those between two metals on one substrate didn't: they were 0.44 eV off against 0.38, though 70% of those measured at 0.2 eV or more had the right sign. The works were compared with those of 62 pairs, mostly from liquid drops on ceramics or glass and then raised by 28% (the median by which the solid metals' calculated surface energies exceed their liquids' measured surface tensions), and were 0.76 J/m² too high on average, most of all on nitrides, SiC and diamond, and their differences were worse than predicting none (1.04 against 0.54 J/m²). The dipole is unchecked. Where two metals' barriers were calculated to differ by 0.65 eV or more, the measured difference was typically a third of that, so a ranking of metals is the calculation's, and may not hold in real contacts. The 25 electron barriers that were calculated at 0.6 eV or less, with 1.5 eV or more for holes, were 0.5 eV too low on average. About a fifth of the library was added after this comparison: most of its magnets, ordered alloys and semimetals, every crystal of over 24 atoms, and those with Pr, Nd or a noble gas. Eleven electron barriers with those metals, seven of them Cr's, were then 0.77 eV off, or 0.43 without Cr on BN, which was 2.2 eV too low. Three more were stopped unfinished.", "properties": {"electron barrier": {"bar": "missed, with an error in a change of substrate of 0.63 eV, against a bar of 0.40 and 1.31 for predicting no change", "least_change_taken_as_resolved": "0.65 eV"}, "hole barrier": {"bar": "missed, with an error in a change of substrate of 0.80 eV, against a bar of 0.40 and 1.71 for predicting no change", "least_change_taken_as_resolved": "0.8 eV"}}, "failed": {"a barrier's change between two metals on one substrate": "an error of 0.44 eV, against a bar of 0.40 and 0.38 for predicting no change", "work of separation": "an error in a change of 1.04 J/m², against a bar of 0.45 and 0.54 for predicting no change"}}, "warnings": ["Nothing tests how far the two crystals would react in time, or whether this interface could be grown. Other faces, endings or oxygen contents can give very different values."], "caution": "Some of these results are doubtful; see the notes after them.", "substrate": {"formula": "MgH2", "space_group": "P4_2/mnm", "face": "(100)", "cells_in_the_ending": 1, "outer_planes_before_relaxing": "H, Mg at 0.9 Å, H at 1.7 Å, H at 2.2 Å", "on_the_relaxed_bare_face": "each element's outermost atom lies at a depth of 0.0 Å for H and 1.0 Å for Mg", "hse06_gap_eV": 4.88, "r2scan_rvv10_gap_without_spin_orbit_coupling_eV": 4.37, "spin_orbit_coupling_included": false, "bare_ionisation_energy_eV": 7.31, "bare_electron_affinity_eV": 2.43}, "film": {"formula": "In", "space_group": "I4/mmm", "face": "(110)", "cells_in_the_ending": 1, "outer_planes_before_relaxing": "In, In at 2.3 Å", "note": "The lattice lengths are the unstrained crystal's, and the bare levels the strained film's.", "bare_work_function_eV": 4.16}, "fit": "6 cells of In(110) on 5 of MgH₂(100), with [1-13] along [012], in 66.7 Å² and 165 atoms; the film is strained by +0.7% and +0.0% in the plane and −0.5% along its normal", "values": {"electron_barrier_eV": 1.48, "hole_barrier_eV": 3.4, "work_of_separation_J_per_m2": 0.25, "shortest_distance_across_A": 2.14, "interface_dipole_eV": 0.25}, "standard_errors": {}, "definitions": {"electron_barrier_eV": "The substrate's conduction edge less the Fermi level.", "hole_barrier_eV": "The Fermi level less the substrate's valence edge.", "work_of_separation_J_per_m2": "The energy to part the interface into two relaxed slabs, with the film still strained.", "shortest_distance_across_A": "The shortest distance between an atom of the substrate and one of the film.", "interface_dipole_eV": "How far joining raises the film's levels against the substrate's, from where a common vacuum level puts them."}, "search": ["the learned potential PET-MAD, with D3's dispersion, relaxed 32 placings, and has a work of separation of 0.38 J/m² for this one", "MgH₂ ends, before relaxing and in one cell of its face, in H, Mg at 0.9 Å, H at 1.7 Å, H at 2.2 Å"], "other_endings": [], "bonding": "shortest distance across 2.14 Å (In–H, the film's atom first); contacts within 1.17 times their covalent radii and 0.7 Å of both atoms' shortest: In–Mg 1.5 per nm² at 3.09 Å", "structure": {"cell_A": [[-5.975, 4.468, 0.0], [-2.988, -8.935, 0.0], [0.0, 0.0, 44.8]], "symbols": "H Mg H H Mg H H Mg H H Mg H H Mg H H Mg H H Mg H H Mg H H Mg H H Mg H H Mg H H Mg H H Mg H H Mg H H Mg H H Mg H H Mg H H Mg H H Mg H H Mg H H Mg H H Mg H H Mg H H Mg H H Mg H H Mg H H Mg H H Mg H H Mg H H Mg H H Mg H H Mg H H Mg H H Mg H H Mg H H Mg H H Mg H H Mg H H Mg H H Mg H H Mg H H Mg H H Mg H H Mg H H Mg H In In In In In In In In In In In In In In In In In In In In In In In In In In In In In In", "substrate_atoms": 135, "positions_from_the_learned_potential_A": [[-4.49, -3.81, 6.99], [-5.98, -4.36, 7.96], [-4.48, -0.98, 8.79], [-5.97, -3.18, 9.42], [-4.48, -2.23, 10.23], [-5.97, -1.36, 11.1], [-4.48, -3.59, 11.6], [-5.98, -4.47, 12.45], [-4.48, -0.87, 13.32], [-5.98, -3.11, 13.81], [-4.48, -2.23, 14.68], [-5.98, -1.36, 15.56], [-4.48, -3.6, 16.05], [-5.98, -4.47, 16.92], [-4.48, -0.87, 17.79], [-5.98, -3.11, 18.28], [-4.48, -2.23, 19.15], [-5.98, -1.36, 20.02], [-4.48, -3.6, 20.51], [-5.98, -4.47, 21.35], [-4.48, -0.89, 22.22], [-5.97, -3.16, 22.78], [-4.49, -2.22, 23.57], [-5.98, -1.31, 24.44], [-4.51, -3.45, 25.09], [-6.0, -4.52, 25.8], [-4.41, -0.91, 26.68], [-4.49, 0.66, 6.99], [-5.98, 0.1, 7.96], [-7.47, -5.45, 8.79], [-5.97, 1.29, 9.42], [-4.48, 2.23, 10.23], [-5.97, 3.11, 11.1], [-4.48, 0.88, 11.6], [-5.98, -0.0, 12.45], [-7.47, -5.34, 13.32], [-5.98, 1.36, 13.81], [-4.48, 2.23, 14.68], [-5.98, 3.11, 15.56], [-4.48, 0.87, 16.05], [-5.98, -0.0, 16.92], [-7.47, -5.34, 17.79], [-5.98, 1.36, 18.28], [-4.48, 2.23, 19.15], [-5.98, 3.11, 20.02], [-4.48, 0.87, 20.51], [-5.98, -0.01, 21.34], [-7.47, -5.36, 22.22], [-5.97, 1.3, 22.76], [-4.48, 2.23, 23.55], [-6.0, 3.14, 24.35], [-4.47, 0.97, 25.03], [-5.96, -0.03, 25.82], [-7.51, -5.51, 26.55], [-1.5, -3.81, 6.99], [-2.99, -4.36, 7.96], [-1.5, -0.98, 8.79], [-2.99, -3.18, 9.42], [-1.49, -2.23, 10.23], [-2.99, -1.36, 11.1], [-1.49, -3.59, 11.6], [-2.99, -4.47, 12.45], [-1.49, -0.87, 13.32], [-2.99, -3.11, 13.81], [-1.49, -2.23, 14.68], [-2.99, -1.36, 15.56], [-1.49, -3.6, 16.05], [-2.99, -4.47, 16.92], [-1.49, -0.87, 17.79], [-2.99, -3.11, 18.28], [-1.49, -2.23, 19.15], [-2.99, -1.36, 20.02], [-1.49, -3.6, 20.51], [-2.99, -4.48, 21.35], [-1.5, -0.9, 22.21], [-3.0, -3.18, 22.79], [-1.49, -2.26, 23.53], [-2.97, -1.32, 24.4], [-1.47, -3.46, 25.07], [-2.99, -4.46, 25.72], [-1.51, -0.78, 26.72], [-1.5, 0.66, 6.99], [-2.99, 0.1, 7.96], [-4.48, -5.45, 8.79], [-2.99, 1.29, 9.42], [-4.48, -6.7, 10.23], [-5.97, -5.83, 11.1], [-1.49, 0.88, 11.6], [-2.99, -0.0, 12.45], [-4.48, -5.34, 13.32], [-2.99, 1.36, 13.81], [-4.48, -6.7, 14.68], [-5.98, -5.83, 15.56], [-1.49, 0.87, 16.05], [-2.99, -0.0, 16.92], [-4.48, -5.34, 17.79], [-2.99, 1.36, 18.28], [-4.48, -6.7, 19.15], [-5.98, -5.83, 20.02], [-1.49, 0.87, 20.51], [-2.99, -0.01, 21.35], [-4.48, -5.36, 22.21], [-2.98, 1.3, 22.77], [-4.48, -6.69, 23.55], [-5.96, -5.77, 24.39], [-1.48, 1.04, 25.07], [-2.98, -0.0, 25.73], [-4.46, -5.37, 26.65], [-7.47, -3.81, 6.99], [-2.99, -8.83, 7.96], [-7.47, -0.98, 8.79], [-2.99, -7.64, 9.42], [-7.47, -2.23, 10.23], [-2.99, -5.83, 11.1], [-7.47, -3.59, 11.6], [0.0, 0.0, 12.45], [-7.47, -0.87, 13.32], [-2.99, -7.57, 13.81], [-7.47, -2.23, 14.68], [-2.99, -5.83, 15.56], [-7.47, -3.6, 16.05], [0.0, 0.0, 16.92], [-7.47, -0.87, 17.79], [-2.99, -7.57, 18.28], [-7.47, -2.23, 19.15], [-2.99, -5.83, 20.02], [-7.47, -3.6, 20.51], [-5.98, 4.46, 21.35], [-7.47, -0.89, 22.22], [-2.98, -7.64, 22.78], [-7.47, -2.23, 23.56], [-2.98, -5.77, 24.39], [-7.48, -3.46, 25.08], [-5.96, 4.41, 25.7], [-7.5, -0.81, 26.74], [-3.47, -1.86, 37.81], [-4.21, -4.1, 35.48], [-3.47, -1.86, 33.16], [-4.33, -4.18, 30.85], [-3.82, -2.11, 28.35], [-4.96, 1.12, 37.81], [-5.71, -1.12, 35.48], [-4.96, 1.12, 33.16], [-5.81, -1.2, 30.71], [-4.91, 1.84, 28.12], [-1.97, -4.84, 37.81], [-2.72, -7.08, 35.48], [-1.97, -4.84, 33.16], [-2.73, -7.1, 30.96], [-1.85, -4.49, 28.71], [-4.96, -6.33, 37.81], [-2.72, 0.37, 35.48], [-4.96, -6.33, 33.16], [-3.12, 0.2, 30.63], [-4.77, -6.26, 28.51], [-6.45, -3.35, 37.81], [-7.2, -5.59, 35.48], [-6.46, -3.35, 33.16], [-7.15, -5.69, 30.79], [-6.78, -3.34, 28.57], [-0.48, -0.37, 37.81], [-1.23, -2.61, 35.48], [-0.48, -0.37, 33.16], [-1.21, -2.5, 30.95], [-0.83, -0.22, 28.73]], "relaxed_positions_A": [[-4.49, -3.81, 6.99], [-5.98, -4.36, 7.96], [-4.48, -0.98, 8.79], [-5.97, -3.18, 9.42], [-4.48, -2.23, 10.23], [-5.97, -1.36, 11.1], [-4.48, -3.59, 11.6], [-5.98, -4.47, 12.45], [-4.48, -0.87, 13.32], [-5.98, -3.11, 13.81], [-4.48, -2.23, 14.68], [-5.98, -1.36, 15.56], [-4.48, -3.6, 16.05], [-5.98, -4.47, 16.92], [-4.48, -0.87, 17.79], [-5.98, -3.11, 18.28], [-4.48, -2.23, 19.15], [-5.98, -1.36, 20.02], [-4.48, -3.6, 20.51], [-5.97, -4.47, 21.39], [-4.48, -0.9, 22.24], [-5.97, -3.12, 22.79], [-4.49, -2.2, 23.65], [-5.99, -1.3, 24.49], [-4.5, -3.47, 25.13], [-6.01, -4.52, 25.88], [-4.42, -0.94, 26.71], [-4.49, 0.66, 6.99], [-5.98, 0.1, 7.96], [-7.47, -5.45, 8.79], [-5.97, 1.29, 9.42], [-4.48, 2.23, 10.23], [-5.97, 3.11, 11.1], [-4.48, 0.88, 11.6], [-5.98, 0.0, 12.45], [-7.47, -5.34, 13.32], [-5.98, 1.36, 13.81], [-4.48, 2.23, 14.68], [-5.98, 3.11, 15.56], [-4.48, 0.87, 16.05], [-5.98, 0.0, 16.92], [-7.47, -5.34, 17.79], [-5.98, 1.36, 18.28], [-4.48, 2.23, 19.15], [-5.98, 3.11, 20.02], [-4.48, 0.87, 20.51], [-5.97, -0.01, 21.39], [-7.47, -5.37, 22.23], [-5.97, 1.34, 22.76], [-4.47, 2.25, 23.62], [-6.0, 3.16, 24.39], [-4.46, 0.93, 25.01], [-5.95, -0.01, 25.92], [-7.49, -5.56, 26.56], [-1.5, -3.81, 6.99], [-2.99, -4.36, 7.96], [-1.5, -0.98, 8.79], [-2.99, -3.18, 9.42], [-1.49, -2.23, 10.23], [-2.99, -1.36, 11.1], [-1.49, -3.59, 11.6], [-2.99, -4.47, 12.45], [-1.49, -0.87, 13.32], [-2.99, -3.11, 13.81], [-1.49, -2.23, 14.68], [-2.99, -1.36, 15.56], [-1.49, -3.6, 16.05], [-2.99, -4.47, 16.92], [-1.49, -0.87, 17.79], [-2.99, -3.11, 18.28], [-1.49, -2.23, 19.15], [-2.99, -1.36, 20.02], [-1.49, -3.6, 20.51], [-2.99, -4.47, 21.39], [-1.5, -0.91, 22.22], [-3.01, -3.15, 22.79], [-1.5, -2.25, 23.6], [-2.97, -1.31, 24.43], [-1.49, -3.47, 25.11], [-3.0, -4.48, 25.83], [-1.51, -0.8, 26.77], [-1.5, 0.66, 6.99], [-2.99, 0.1, 7.96], [-4.48, -5.45, 8.79], [-2.99, 1.29, 9.42], [-4.48, -6.7, 10.23], [-5.97, -5.83, 11.1], [-1.49, 0.88, 11.6], [-2.99, 0.0, 12.45], [-4.48, -5.34, 13.32], [-2.99, 1.36, 13.81], [-4.48, -6.7, 14.68], [-5.98, -5.83, 15.56], [-1.49, 0.87, 16.05], [-2.99, 0.0, 16.92], [-4.48, -5.34, 17.79], [-2.99, 1.36, 18.28], [-4.48, -6.7, 19.15], [-5.98, -5.83, 20.02], [-1.49, 0.87, 20.51], [-2.99, -0.0, 21.39], [-4.48, -5.37, 22.23], [-2.98, 1.34, 22.76], [-4.48, -6.69, 23.62], [-5.96, -5.74, 24.41], [-1.48, 1.0, 25.11], [-2.98, -0.03, 25.83], [-4.48, -5.39, 26.69], [-7.47, -3.81, 6.99], [-2.99, -8.83, 7.96], [-7.47, -0.98, 8.79], [-2.99, -7.64, 9.42], [-7.47, -2.23, 10.23], [-2.99, -5.83, 11.1], [-7.47, -3.59, 11.6], [0.0, 0.0, 12.45], [-7.47, -0.87, 13.32], [-2.99, -7.57, 13.81], [-7.47, -2.23, 14.68], [-2.99, -5.83, 15.56], [-7.47, -3.6, 16.05], [0.0, 0.0, 16.92], [-7.47, -0.87, 17.79], [-2.99, -7.57, 18.28], [-7.47, -2.23, 19.15], [-2.99, -5.83, 20.02], [-7.47, -3.6, 20.51], [-5.98, 4.46, 21.39], [-7.47, -0.9, 22.24], [-2.99, -7.6, 22.78], [-7.47, -2.22, 23.64], [-2.98, -5.76, 24.44], [-7.5, -3.51, 25.08], [-5.96, 4.37, 25.84], [-7.5, -0.77, 26.8], [-3.32, -1.9, 38.05], [-4.07, -4.14, 35.73], [-3.32, -1.9, 33.41], [-4.4, -4.22, 31.0], [-3.89, -2.15, 28.49], [-4.82, 1.08, 38.05], [-5.56, -1.16, 35.73], [-4.82, 1.08, 33.41], [-5.82, -1.27, 30.92], [-4.87, 1.77, 28.25], [-1.83, -4.88, 38.05], [-2.57, -7.11, 35.73], [-1.83, -4.88, 33.41], [-2.74, -7.11, 31.08], [-1.86, -4.53, 28.88], [-4.82, -6.37, 38.05], [-2.57, 0.33, 35.73], [-4.82, -6.36, 33.41], [-3.19, 0.17, 30.79], [-4.8, -6.27, 28.62], [-6.31, -3.39, 38.05], [-7.06, -5.63, 35.73], [-6.31, -3.39, 33.41], [-7.17, -5.72, 31.02], [-6.84, -3.39, 28.63], [-0.33, -0.41, 38.05], [-1.08, -2.65, 35.73], [-0.34, -0.41, 33.41], [-1.21, -2.55, 31.1], [-0.82, -0.27, 28.93]], "largest_force_eV_per_A": 0.039}, "notes_on_the_results": {"known_limit": "Against measurements of liquid metals on crystals with a gap, this method's works of separation did worse than predicting no change. They are those of ideal, clean faces, and can be many times the measured ones, above all on diamond, SiC and nitrides. ", "warnings": ["The calculated cell of In differs in shape from its measured one by over 5%, so the fit and the strains may not be the real crystal's."]}, "run_times": ["structure search with the learned potential PET-MAD and D3 (165 atoms): 203 s on 16 vCPUs (AMD EPYC).", "r²SCAN+rVV10 potentials and edges of a bulk crystal in our DFT code (6 atoms): 4 s on 16 vCPUs (AMD EPYC).", "HSE06 band edges of a bulk crystal in our DFT code (6 atoms): 4 s on 16 vCPUs (AMD EPYC).", "r²SCAN+rVV10 relaxation of a slab in our DFT code, 3 runs (30 to 165 atoms): 29 to 160 s each on 16 vCPUs (Intel Xeon).", "r²SCAN+rVV10 single point of a slab in our DFT code, 3 runs (30 to 165 atoms): 28 to 278 s each on 16 vCPUs (Intel Xeon)."]}